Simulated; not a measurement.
{"series": "Ions by the loss of NH3 from M(CO)3(NH3), in the gas", "what_changes": "the central atom, M", "about": "These values are gathered from the members' own records, and the series may have further members that aren't given here. A pair of members is compared in the methods that have both. The methods disagree on it if two put it in opposite orders, each by more than any stated margin, and it's otherwise too close to tell if one is within that margin. Signs are counted likewise. A percentage is null where the mean size is within the margin. Agreement between methods doesn't show that they're right.", "quantities": [{"quantity": "the threshold at 0 K of dissociative ionisation, in eV", "methods_and_checks": ["A threshold is the least energy that an electron has to bring for the parts at rest, with no barrier or resonance calculated, and a negative one means that the step gives out energy. Single points in PySCF, in a triple-zeta basis with diffuse functions (quadruple zeta for CCSD(T)), on ωB97X-D3(BJ) structures, with a shared spin–orbit shift and, unless the value is vertical, zero-point energy. A member may never have been made. Each ion has the lowest form that any start reached. Other isomers weren't searched for, and may lie lower. The check that follows covers only the members that are marked as within it. On 16 measured thresholds of dissociative ionisation (of halomethanes, three hydrides and three carbonyls), ωB97M-V is off by a mean of 0.25 eV (2.1%), which passes the limit of 3% that was set beforehand, as do its trends."], "members": [{"member": "e⁻ + Mo(CO)3(NH3) → Mo(CO)3⁺ + NH3 + 2 e⁻", "note": "ωB97M-V is 0.46 eV from CCSD(T) for this value, so the main value is unsure.", "ωB97M-V": 8.96, "PBE0-D3(BJ)": 9.37, "r²SCAN-D4": 9.49, "B2GP-PLYP-D3(BJ)": 9.63, "CCSD(T)": 9.42}, {"member": "e⁻ + W(CO)3(NH3) → W(CO)3⁺ + NH3 + 2 e⁻", "ωB97M-V": 9.35, "PBE0-D3(BJ)": 9.72, "r²SCAN-D4": 9.82, "B2GP-PLYP-D3(BJ)": 9.9, "CCSD(T)": 9.7}, {"member": "e⁻ + Fe(CO)3(NH3) → Fe(CO)3⁺ + NH3 + 2 e⁻", "note": "ωB97M-V is 0.74 eV from CCSD(T) for this value, so the main value is unsure. CCSD(T) is unsure, since its triples move it by 0.95 eV for this value. Its own record has more doubts.", "ωB97M-V": 7.83, "PBE0-D3(BJ)": 8.29, "r²SCAN-D4": 9.17, "B2GP-PLYP-D3(BJ)": 8.16, "CCSD(T)": 8.57}, {"member": "e⁻ + Ru(CO)3(NH3) → Ru(CO)3⁺ + NH3 + 2 e⁻", "note": "ωB97M-V is 0.49 eV from CCSD(T) for this value, so the main value is unsure. CCSD(T) is unsure, since its triples move it by 0.63 eV for this value.", "ωB97M-V": 8.54, "PBE0-D3(BJ)": 8.93, "r²SCAN-D4": 9.18, "B2GP-PLYP-D3(BJ)": 9.36, "CCSD(T)": 9.03}, {"member": "e⁻ + Ni(CO)3(NH3) → Ni(CO)3⁺ + NH3 + 2 e⁻", "note": "ωB97M-V is 0.89 eV from CCSD(T) for this value, so the main value is unsure. CCSD(T) is unsure, since its triples move it by 1.47 eV for this value. Its own record has more doubts.", "ωB97M-V": 8.11, "PBE0-D3(BJ)": 8.46, "r²SCAN-D4": 9.44, "B2GP-PLYP-D3(BJ)": 10.6, "CCSD(T)": 9.0}, {"member": "e⁻ + Pt(CO)3(NH3) → Pt(CO)3⁺ + NH3 + 2 e⁻", "ωB97M-V": 8.6, "PBE0-D3(BJ)": 8.82, "r²SCAN-D4": 9.03, "B2GP-PLYP-D3(BJ)": 8.94, "CCSD(T)": 8.66}], "agreement": {"margin": 0.05, "all methods": {"on_each_member's_sign": {"agree": 6, "disagree": 0}, "on_each_pair's_order": {"agree": 8, "disagree": 6, "too_close_to_tell": 1}}, "PBE0-D3(BJ) against ωB97M-V": {"on_each_member's_sign": {"agree": 6, "disagree": 0}, "on_each_pair's_order": {"agree": 14, "disagree": 1}, "mean_difference": 0.367, "mean_absolute_difference_as_percent_of_the_mean_size": 4.3, "mean_absolute_difference_in_changes_between_members_as_percent_of_their_mean_size": 13.7}, "r²SCAN-D4 against ωB97M-V": {"on_each_member's_sign": {"agree": 6, "disagree": 0}, "on_each_pair's_order": {"agree": 9, "disagree": 4, "too_close_to_tell": 2}, "mean_difference": 0.79, "mean_absolute_difference_as_percent_of_the_mean_size": 9.2, "mean_absolute_difference_in_changes_between_members_as_percent_of_their_mean_size": 70.9}, "B2GP-PLYP-D3(BJ) against ωB97M-V": {"on_each_member's_sign": {"agree": 6, "disagree": 0}, "on_each_pair's_order": {"agree": 10, "disagree": 5}, "mean_difference": 0.867, "mean_absolute_difference_as_percent_of_the_mean_size": 10.1, "mean_absolute_difference_in_changes_between_members_as_percent_of_their_mean_size": 121.1}, "CCSD(T) against ωB97M-V": {"on_each_member's_sign": {"agree": 6, "disagree": 0}, "on_each_pair's_order": {"agree": 12, "disagree": 2, "too_close_to_tell": 1}, "mean_difference": 0.498, "mean_absolute_difference_as_percent_of_the_mean_size": 5.8, "mean_absolute_difference_in_changes_between_members_as_percent_of_their_mean_size": 52.4}}}, {"quantity": "the threshold at 0 K of dissociative attachment, with the electron on what remains, in eV", "methods_and_checks": ["A threshold is the least energy that an electron has to bring for the parts at rest, with no barrier or resonance calculated, and a negative one means that the step gives out energy. Single points in PySCF, in a triple-zeta basis with diffuse functions (quadruple zeta for CCSD(T)), on ωB97X-D3(BJ) structures, with a shared spin–orbit shift and, unless the value is vertical, zero-point energy. A member may never have been made. Each ion has the lowest form that any start reached. Other isomers weren't searched for, and may lie lower. Thresholds of attachment aren't checked against measurements."], "members": [{"member": "e⁻ + Mo(CO)3(NH3) → Mo(CO)3⁻ + NH3", "ωB97M-V": 0.17, "PBE0-D3(BJ)": 0.01, "r²SCAN-D4": -0.07, "B2GP-PLYP-D3(BJ)": 0.04, "CCSD(T)": -0.03}, {"member": "e⁻ + W(CO)3(NH3) → W(CO)3⁻ + NH3", "ωB97M-V": -0.08, "PBE0-D3(BJ)": -0.21, "r²SCAN-D4": -0.28, "B2GP-PLYP-D3(BJ)": -0.16, "CCSD(T)": -0.27}, {"member": "e⁻ + Fe(CO)3(NH3) → Fe(CO)3⁻ + NH3", "note": "The methods disagree on the spin of Fe(CO)3⁻: the quartet is lower in B2GP-PLYP-D3(BJ), by up to 0.21 eV. The relaxed Fe(CO)3⁻ is taken as the doublet in every method. In the reference determinant of CCSD(T), Fe(CO)3(NH3) is a mixture of spins (⟨S²⟩ is 2.49, against 2.00 for a pure triplet), which makes CCSD(T) and B2GP-PLYP-D3(BJ) less sure. Its own record has more doubts.", "ωB97M-V": -0.15, "PBE0-D3(BJ)": -0.34, "r²SCAN-D4": -0.58, "B2GP-PLYP-D3(BJ)": -0.63, "CCSD(T)": -0.34}, {"member": "e⁻ + Ru(CO)3(NH3) → Ru(CO)3⁻ + NH3", "ωB97M-V": -0.2, "PBE0-D3(BJ)": -0.36, "r²SCAN-D4": -0.51, "B2GP-PLYP-D3(BJ)": -0.42, "CCSD(T)": -0.29}, {"member": "e⁻ + Ni(CO)3(NH3) → Ni(CO)3⁻ + NH3", "note": "In the reference determinant of B2GP-PLYP-D3(BJ), Ni(CO)3⁻ is a mixture of spins (⟨S²⟩ is 0.99, against 0.75 for a pure doublet), which makes B2GP-PLYP-D3(BJ) less sure.", "ωB97M-V": -0.35, "PBE0-D3(BJ)": -0.6, "r²SCAN-D4": -0.68, "B2GP-PLYP-D3(BJ)": 0.16, "CCSD(T)": -0.26}, {"member": "e⁻ + Pt(CO)3(NH3) → Pt(CO)3⁻ + NH3", "ωB97M-V": -0.92, "PBE0-D3(BJ)": -1.18, "r²SCAN-D4": -1.31, "B2GP-PLYP-D3(BJ)": -1.05, "CCSD(T)": -1.03}], "agreement": {"margin": 0.05, "all methods": {"on_each_member's_sign": {"agree": 4, "disagree": 2}, "on_each_pair's_order": {"agree": 9, "disagree": 4, "too_close_to_tell": 2}}, "PBE0-D3(BJ) against ωB97M-V": {"on_each_member's_sign": {"agree": 5, "disagree": 0, "too_close_to_tell": 1}, "on_each_pair's_order": {"agree": 14, "disagree": 0, "too_close_to_tell": 1}, "mean_difference": -0.192, "mean_absolute_difference_as_percent_of_the_mean_size": 61.5, "mean_absolute_difference_in_changes_between_members_as_percent_of_their_mean_size": 15.1}, "r²SCAN-D4 against ωB97M-V": {"on_each_member's_sign": {"agree": 5, "disagree": 1}, "on_each_pair's_order": {"agree": 14, "disagree": 0, "too_close_to_tell": 1}, "mean_difference": -0.317, "mean_absolute_difference_as_percent_of_the_mean_size": 101.6, "mean_absolute_difference_in_changes_between_members_as_percent_of_their_mean_size": 25.7}, "B2GP-PLYP-D3(BJ) against ωB97M-V": {"on_each_member's_sign": {"agree": 4, "disagree": 1, "too_close_to_tell": 1}, "on_each_pair's_order": {"agree": 10, "disagree": 4, "too_close_to_tell": 1}, "mean_difference": -0.0883, "mean_absolute_difference_as_percent_of_the_mean_size": 82.9, "mean_absolute_difference_in_changes_between_members_as_percent_of_their_mean_size": 85.1}, "CCSD(T) against ωB97M-V": {"on_each_member's_sign": {"agree": 5, "disagree": 0, "too_close_to_tell": 1}, "on_each_pair's_order": {"agree": 10, "disagree": 1, "too_close_to_tell": 4}, "mean_difference": -0.115, "mean_absolute_difference_as_percent_of_the_mean_size": 46.5, "mean_absolute_difference_in_changes_between_members_as_percent_of_their_mean_size": 29.0}}}]}